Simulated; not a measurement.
{"series": "Interstitials at the threading edge (a-type) dislocation (5/7 ring) in GaN", "what_changes": "the defect", "about": "These values are gathered from the members' own records, and the series may have further members that aren't given here. A pair of members is compared in the methods that have both. The methods disagree on it if two put it in opposite orders, each by more than any stated margin, and it's otherwise too close to tell if one is within that margin. Signs are counted likewise. A percentage is null where the mean size is within the margin. Agreement between methods doesn't show that they're right.", "quantities": [{"quantity": "the binding energy at the best place found, with the Fermi level at mid-gap unless a note says otherwise, in eV (positive for attraction)", "methods_and_checks": ["Plane-wave PAW DFT, on periodic arrays of dislocations 1 to 4 nm apart. r²SCAN relaxed the structures, and the other methods are single points. This kind of calculation missed its small check against measurements. In Si, r²SCAN binds neutral O 44% and neutral B 90% more strongly than measured, and neutral Au 53% more weakly, though measurements average over sites. A weaker check of sites, mostly against images of nitride alloys, passed with 9 of 10: in eight cases in GaN, AlN and diamond (four from one experiment) r²SCAN puts the solute on the observed side of the core, as its size alone would, and in GaN it picks the dislocation that gathers more Al, but not the one that gathers more Mg. Binding energies in other hosts, and the charge levels, are unchecked."], "members": [{"member": "H", "note": "Its charge is 0 at the core and +1 in the perfect crystal. Its Fermi level is 51% of the way up the gap.", "r²SCAN": 2.68, "HSE06": 2.45, "dielectric-dependent r²SCAN hybrid": 2.71}, {"member": "Li", "note": "Its charge is +1 at the core and +1 in the perfect crystal. Its Fermi level is 51% of the way up the gap.", "r²SCAN": 1.87, "HSE06": 1.79, "dielectric-dependent r²SCAN hybrid": 1.99}, {"member": "Be", "note": "Its charge is 0 at the core and +2 in the perfect crystal. Its Fermi level is 51% of the way up the gap.", "r²SCAN": 4.18, "HSE06": 3.87, "dielectric-dependent r²SCAN hybrid": 4.24}, {"member": "N", "note": "Its charge is +1 at the core and +1 in the perfect crystal. Its Fermi level is 51% of the way up the gap.", "r²SCAN": 4.13, "HSE06": 4.09, "dielectric-dependent r²SCAN hybrid": 4.0}, {"member": "O", "note": "Its Fermi level is 51% of the way up the gap.", "r²SCAN": 4.2, "HSE06": 4.07, "dielectric-dependent r²SCAN hybrid": 4.18}, {"member": "F", "note": "Its charge is +1 at the core and −1 in the perfect crystal. Its Fermi level is 51% of the way up the gap.", "r²SCAN": 3.96, "HSE06": 4.31, "dielectric-dependent r²SCAN hybrid": 4.23}, {"member": "Na", "note": "Its charge is +1 at the core and +1 in the perfect crystal. Its Fermi level is 51% of the way up the gap.", "r²SCAN": 3.33, "HSE06": 3.27, "dielectric-dependent r²SCAN hybrid": 3.44}, {"member": "Mg", "note": "Its charge is 0 at the core and +2 in the perfect crystal. Its Fermi level is 51% of the way up the gap. Its record lists doubts.", "r²SCAN": 4.42, "HSE06": 4.07, "dielectric-dependent r²SCAN hybrid": 4.47}, {"member": "Ni", "note": "Its charge is 0 at the core and +1 in the perfect crystal. Its Fermi level is 51% of the way up the gap. Its record lists doubts.", "r²SCAN": 4.2, "HSE06": 3.85, "dielectric-dependent r²SCAN hybrid": 4.22}, {"member": "Cu", "note": "Its charge is +1 at the core and +1 in the perfect crystal. Its Fermi level is 51% of the way up the gap.", "r²SCAN": 3.51, "HSE06": 3.37, "dielectric-dependent r²SCAN hybrid": 3.55}], "agreement": {"margin": 0.03, "all methods": {"on_each_member's_sign": {"agree": 10, "disagree": 0}, "on_each_pair's_order": {"agree": 32, "disagree": 9, "too_close_to_tell": 4}}, "HSE06 against r²SCAN": {"on_each_member's_sign": {"agree": 10, "disagree": 0}, "on_each_pair's_order": {"agree": 32, "disagree": 7, "too_close_to_tell": 6}, "mean_difference": -0.134, "mean_absolute_difference_as_percent_of_the_mean_size": 5.6, "mean_absolute_difference_in_changes_between_members_as_percent_of_their_mean_size": 25.4}, "dielectric-dependent r²SCAN hybrid against r²SCAN": {"on_each_member's_sign": {"agree": 10, "disagree": 0}, "on_each_pair's_order": {"agree": 38, "disagree": 2, "too_close_to_tell": 5}, "mean_difference": 0.055, "mean_absolute_difference_as_percent_of_the_mean_size": 2.3, "mean_absolute_difference_in_changes_between_members_as_percent_of_their_mean_size": 12.8}}}]}